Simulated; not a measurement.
{"formula": "SrCaO2", "space_group": "I4_1/amd", "property": "point defect", "of": {"defect": "interstitial Ca"}, "method": {"name": "r²SCAN supercell at one k-point, searched from several starting structures in PBEsol, relaxed in VASP, given its energies by single points in our DFT code, corrected for its size, and set against HSE06's band edges", "program": "VASP 6.6.1 for the supercells' structures, with our DFT code for their energies, our DFT code for the band edges and the permittivity, and pydefect 0.10.1 for the correction", "known_error": "This sort of defect wasn't checked systematically, but donors' levels deeper than 0.1 eV were 0.4 eV from measured ones on average, and anion vacancies' 0.6 eV; formation energies were 0.5 eV off for Schottky and Frenkel pairs, nearly all in halides, and a like calculation of neutral oxygen vacancies was 0.8 eV off. All those tests but the oxygen vacancies' had VASP's energies for the supercells, and not our DFT code's. The cells weren't relaxed again in our DFT code, which would usually change the energies only slightly."}, "notes": ["Charges from +2 to 0 were calculated, in a supercell of 64 atoms whose images lie 10.0 Å apart. There, at one mean-value k-point, away from Γ, VASP relaxed four defect structures with PBEsol, and then, with r²SCAN, the best at each charge that the defect held. A relaxation stops, often at its first step in the second functional, once it is predicted to gain under 4 meV more in the first or 8 meV in the second, and that gain is counted. One that runs out of steps may have up to 50 meV left. The size correction (after Kumagai and Oba) uses a static permittivity of 16 to 22 by axis.", "Only its likeliest places were calculated, so a lower one may have been missed. Only the nearest neighbours are listed, so longer bonds may be left out. HSE06 often makes so wide a gap too narrow, by a few tenths of an eV or, in the widest, by over 2 eV, so levels may lie further from one edge or both than is given, and one just inside the true gap may be missed. The edges' error also passes into the formation energies of charged states, and of those with a shallow or localised carrier.", "The remaining notes are on the crystal's structure and ground state.", "The gap in r²SCAN is typically 20 to 30% too narrow, by our tests."], "caution": "Some of these results are doubtful; see the notes after them.", "values": {"host_band_gap_eV": 5.02, "stable_charges": [2, 1], "further_charges_may_be_stable": true, "transition_levels": [{"charges": "+2/+1", "above_valence_band_eV": null, "below_conduction_band_eV": null}], "formation_energy_with_fermi_level_at_valence_band_top_eV": {"+2": -2.48, "+1": null}, "formation_energy_with_fermi_level_in_mid_gap_eV": 2.53, "growth_for_these_energies": {"favours_the_defect": "most", "chemical_potentials_from_elements_at_0_K_eV": {"Ca": -0.49}, "in_equilibrium_with": ["the phases into which the crystal would decompose, in its place", "elemental Sr", "solid CaO from the Materials Project", "solid SrO from the Materials Project"]}, "opposite_growth": {"chemical_potentials_from_elements_at_0_K_eV": {"Ca": -5.34}, "in_equilibrium_with": ["the phases into which the crystal would decompose, in its place", "O₂ gas at 1000 K and 1 bar", "solid CaO from the Materials Project"], "adds_to_formation_energy_eV": 4.85}}, "structure": {"origin_choice": 2, "cell": {"a": 5, "c": 9.926}, "sites": [["Sr", "4a", 0, 0.75, 0.125], ["Ca", "4b", 0, 0.25, 0.375], ["O", "8e", 0, 0.25, 0.1351]], "relaxed_in": "r²SCAN", "starting_structure": "a calculated one from the Alexandria database"}, "ground_state": {"method": "r²SCAN", "program": "our DFT code", "energy_above_hull_meV_per_atom": 35, "magnetic_order": "none"}, "notes_on_the_results": {"notes": ["Aligned by the mean electrostatic potential, HSE06's valence-band top lies 0.73 eV below r²SCAN's, and its conduction-band bottom 0.35 eV above r²SCAN's, whose gap is 3.94 eV with the supercell's settings. Unless it is said below, a deep level stays put while those edges move, so its depth changes by that edge's shift.", "The formation energies and levels are from single points in our DFT code with r²SCAN, at the same k-point, on the structures that VASP relaxed: the perfect cell's and the defect's at a charge of +2. The elements' energies are our DFT code's too, as the chemical potentials are. The structures, the spins, the orbitals that decide which states count, the trapped electron's binding and the band masses are VASP's. So are r²SCAN's own gap and band edges above.", "The level (+2/+1) isn't settled: at a charge of +1, the search for a trapped electron found only one that has at most a quarter of its orbital on any one atom, and whose depth this method can't give. Such a carrier can still be a small polaron that one atom shares with its neighbours. By r²SCAN or r²SCAN+rVV10, with the self-interaction taken out, most that we examined had over two thirds of their orbital on seven atoms. It isn't known whether the defect can turn negative.", "At a charge of +2, it has 4 O at 2.14 to 2.17 Å.", "These energies put the crystal 35 meV per atom above its competing phases of other formulas, so it is taken as level with them, which narrows the chemical potentials' range or fixes them. From its element at 0 K, whatever else that would form, it costs 0.49 eV less.", "These further numbers aren't settled. At a charge of +1 the search for a trapped electron found one that is bound by 0.55 eV, but only 22% of it lies on its leading atom. The distortion that traps the electron costs 1.00 eV, so that its light would peak at 3.47 eV.", "Whether a charge more negative than +1 is stable isn't known, since that turns on an energy that this method can't give.", "These numbers aren't settled, and are only for information. With the Fermi level at the valence-band top, the formation energy came out at 2.46 eV or less at a charge of +1 and 7.46 eV or less at 0. A bound isn't a run's energy, but that of the next charge with a weakly bound carrier added.", "O₂ is taken as no richer than at 1000 K and 1 bar, and all else is at 0 K. With the Fermi level less than 1.24 eV above the valence-band top its energy is below zero, so it would form until it had pushed the Fermi level back.", "The remaining notes are on the crystal's structure and ground state.", "Another structure of this formula, one from Alexandria in space group R-3m, lies 6 meV per atom below the crystal."]}, "run_times": {"this_property": ["Our DFT code, r²SCAN single point (8 atoms, 75 k-points): 4 s on 4 vCPUs (AMD EPYC).", "Our DFT code, HSE06 single point with band energies (8 atoms, 75 k-points, bands at 1 k-point): 17 s on 16 vCPUs (AMD EPYC).", "Our DFT code, r²SCAN single point with band energies (8 atoms, 147 k-points, bands at 4 k-points): 5 s on 4 vCPUs (AMD EPYC).", "Our DFT code, r²SCAN DFPT Γ-point phonons, permittivity and Born charges with their ground state (8 atoms, 75 k-points, further k-points of its own for the field's response): 26 s on 4 vCPUs (AMD EPYC).", "pydefect, finite-size charge corrections, 10 runs: 2 to 5 s each on 4 vCPUs, summing to 31 s.", "Our DFT code, r²SCAN single point, 2 runs (1 k-point): 12 s (64 atoms) and 18 s (65 atoms, charged cell) on 4 vCPUs (Intel Xeon).", "Its runs, timed or not, include those on the perfect crystal, and any on an element, but not those behind its hull of competing phases."]}}